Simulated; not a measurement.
{"series": "Ions by the loss of I from SiHClₙI, in the gas", "what_changes": "the number of Cl ligands, n", "about": "These values are gathered from the members' own records, and the series may have further members that aren't given here. A pair of members is compared in the methods that have both. The methods disagree on it if two put it in opposite orders, each by more than any stated margin, and it's otherwise too close to tell if one is within that margin. Signs are counted likewise. A percentage is null where the mean size is within the margin. Agreement between methods doesn't show that they're right.", "quantities": [{"quantity": "the threshold at 0 K of dissociative attachment, with the electron on what is lost, in eV", "methods_and_checks": ["A threshold is the least energy that an electron has to bring for the parts at rest, with no barrier or resonance calculated, and a negative one means that the step gives out energy. Single points in PySCF, in a triple-zeta basis with diffuse functions (quadruple zeta for CCSD(T)), on ωB97X-D3(BJ) structures, with a shared spin–orbit shift and, unless the value is vertical, zero-point energy. A member may never have been made. Each ion has the lowest form that any start reached. Other isomers weren't searched for, and may lie lower. Thresholds of attachment aren't checked against measurements."], "members": [{"member": "e⁻ + SiHI → SiH + I⁻", "ωB97M-V": 0.06, "PBE0-D3(BJ)": 0.08, "r²SCAN-D4": 0.03, "B2GP-PLYP-D3(BJ)": 0.07, "CCSD(T)": 0.0}, {"member": "e⁻ + SiHClI → SiHCl + I⁻", "ωB97M-V": -1.22, "PBE0-D3(BJ)": -0.82, "r²SCAN-D4": -0.75, "B2GP-PLYP-D3(BJ)": -0.95, "CCSD(T)": -1.13}, {"member": "e⁻ + SiHCl2I → SiHCl2 + I⁻", "ωB97M-V": 0.19, "PBE0-D3(BJ)": 0.14, "r²SCAN-D4": 0.03, "B2GP-PLYP-D3(BJ)": 0.21, "CCSD(T)": 0.17}], "agreement": {"margin": 0.05, "all methods": {"on_each_member's_sign": {"agree": 1, "disagree": 0, "too_close_to_tell": 2}, "on_each_pair's_order": {"agree": 2, "disagree": 0, "too_close_to_tell": 1}}, "PBE0-D3(BJ) against ωB97M-V": {"on_each_member's_sign": {"agree": 3, "disagree": 0}, "on_each_pair's_order": {"agree": 3, "disagree": 0}, "mean_difference": 0.123, "mean_absolute_difference_as_percent_of_the_mean_size": 32.0, "mean_absolute_difference_in_changes_between_members_as_percent_of_their_mean_size": 31.9}, "r²SCAN-D4 against ωB97M-V": {"on_each_member's_sign": {"agree": 1, "disagree": 0, "too_close_to_tell": 2}, "on_each_pair's_order": {"agree": 2, "disagree": 0, "too_close_to_tell": 1}, "mean_difference": 0.0933, "mean_absolute_difference_as_percent_of_the_mean_size": 44.9, "mean_absolute_difference_in_changes_between_members_as_percent_of_their_mean_size": 44.7}, "B2GP-PLYP-D3(BJ) against ωB97M-V": {"on_each_member's_sign": {"agree": 3, "disagree": 0}, "on_each_pair's_order": {"agree": 3, "disagree": 0}, "mean_difference": 0.1, "mean_absolute_difference_as_percent_of_the_mean_size": 20.4, "mean_absolute_difference_in_changes_between_members_as_percent_of_their_mean_size": 18.4}, "CCSD(T) against ωB97M-V": {"on_each_member's_sign": {"agree": 2, "disagree": 0, "too_close_to_tell": 1}, "on_each_pair's_order": {"agree": 3, "disagree": 0}, "mean_difference": 0.00333, "mean_absolute_difference_as_percent_of_the_mean_size": 11.6, "mean_absolute_difference_in_changes_between_members_as_percent_of_their_mean_size": 10.6}}}, {"quantity": "the threshold at 0 K of dissociative ionisation, in eV", "methods_and_checks": ["A threshold is the least energy that an electron has to bring for the parts at rest, with no barrier or resonance calculated, and a negative one means that the step gives out energy. Single points in PySCF, in a triple-zeta basis with diffuse functions (quadruple zeta for CCSD(T)), on ωB97X-D3(BJ) structures, with a shared spin–orbit shift and, unless the value is vertical, zero-point energy. A member may never have been made. Each ion has the lowest form that any start reached. Other isomers weren't searched for, and may lie lower. The check that follows covers only the members that are marked as within it. On 16 measured thresholds of dissociative ionisation (of halomethanes, three hydrides and three carbonyls), ωB97M-V is off by a mean of 0.25 eV (2.1%), which passes the limit of 3% that was set beforehand, as do its trends."], "members": [{"member": "e⁻ + SiHI → SiH⁺ + I + 2 e⁻", "ωB97M-V": 10.71, "PBE0-D3(BJ)": 11.13, "r²SCAN-D4": 11.24, "B2GP-PLYP-D3(BJ)": 10.85, "CCSD(T)": 10.86}, {"member": "e⁻ + SiHClI → SiHCl⁺ + I + 2 e⁻", "ωB97M-V": 10.84, "PBE0-D3(BJ)": 11.15, "r²SCAN-D4": 11.14, "B2GP-PLYP-D3(BJ)": 10.98, "CCSD(T)": 10.98}, {"member": "e⁻ + SiHCl2I → SiHCl2⁺ + I + 2 e⁻", "ωB97M-V": 10.8, "PBE0-D3(BJ)": 11.0, "r²SCAN-D4": 10.96, "B2GP-PLYP-D3(BJ)": 10.88, "CCSD(T)": 10.88}], "agreement": {"margin": 0.05, "all methods": {"on_each_member's_sign": {"agree": 3, "disagree": 0}, "on_each_pair's_order": {"agree": 0, "disagree": 2, "too_close_to_tell": 1}}, "PBE0-D3(BJ) against ωB97M-V": {"on_each_member's_sign": {"agree": 3, "disagree": 0}, "on_each_pair's_order": {"agree": 0, "disagree": 1, "too_close_to_tell": 2}, "mean_difference": 0.31, "mean_absolute_difference_as_percent_of_the_mean_size": 2.9, "mean_absolute_difference_in_changes_between_members_as_percent_of_their_mean_size": 169.2}, "r²SCAN-D4 against ωB97M-V": {"on_each_member's_sign": {"agree": 3, "disagree": 0}, "on_each_pair's_order": {"agree": 0, "disagree": 2, "too_close_to_tell": 1}, "mean_difference": 0.33, "mean_absolute_difference_as_percent_of_the_mean_size": 3.1, "mean_absolute_difference_in_changes_between_members_as_percent_of_their_mean_size": 284.6}, "B2GP-PLYP-D3(BJ) against ωB97M-V": {"on_each_member's_sign": {"agree": 3, "disagree": 0}, "on_each_pair's_order": {"agree": 1, "disagree": 0, "too_close_to_tell": 2}, "mean_difference": 0.12, "mean_absolute_difference_as_percent_of_the_mean_size": 1.1, "mean_absolute_difference_in_changes_between_members_as_percent_of_their_mean_size": 46.2}, "CCSD(T) against ωB97M-V": {"on_each_member's_sign": {"agree": 3, "disagree": 0}, "on_each_pair's_order": {"agree": 1, "disagree": 0, "too_close_to_tell": 2}, "mean_difference": 0.123, "mean_absolute_difference_as_percent_of_the_mean_size": 1.1, "mean_absolute_difference_in_changes_between_members_as_percent_of_their_mean_size": 53.8}}}, {"quantity": "the threshold at 0 K of dissociative attachment, with the electron on what remains, in eV", "methods_and_checks": ["A threshold is the least energy that an electron has to bring for the parts at rest, with no barrier or resonance calculated, and a negative one means that the step gives out energy. Single points in PySCF, in a triple-zeta basis with diffuse functions (quadruple zeta for CCSD(T)), on ωB97X-D3(BJ) structures, with a shared spin–orbit shift and, unless the value is vertical, zero-point energy. A member may never have been made. Each ion has the lowest form that any start reached. Other isomers weren't searched for, and may lie lower. Thresholds of attachment aren't checked against measurements."], "members": [{"member": "e⁻ + SiHI → SiH⁻ + I", "ωB97M-V": 1.86, "PBE0-D3(BJ)": 1.71, "r²SCAN-D4": 1.57, "B2GP-PLYP-D3(BJ)": 1.84, "CCSD(T)": 1.69}, {"member": "e⁻ + SiHClI → SiHCl⁻ + I", "ωB97M-V": 0.66, "PBE0-D3(BJ)": 0.87, "r²SCAN-D4": 0.88, "B2GP-PLYP-D3(BJ)": 0.85, "CCSD(T)": 0.68}, {"member": "e⁻ + SiHCl2I → SiHCl2⁻ + I", "ωB97M-V": 0.69, "PBE0-D3(BJ)": 0.89, "r²SCAN-D4": 0.9, "B2GP-PLYP-D3(BJ)": 0.87, "CCSD(T)": 0.77}], "agreement": {"margin": 0.05, "all methods": {"on_each_member's_sign": {"agree": 3, "disagree": 0}, "on_each_pair's_order": {"agree": 2, "disagree": 0, "too_close_to_tell": 1}}, "PBE0-D3(BJ) against ωB97M-V": {"on_each_member's_sign": {"agree": 3, "disagree": 0}, "on_each_pair's_order": {"agree": 2, "disagree": 0, "too_close_to_tell": 1}, "mean_difference": 0.0867, "mean_absolute_difference_as_percent_of_the_mean_size": 17.4, "mean_absolute_difference_in_changes_between_members_as_percent_of_their_mean_size": 30.0}, "r²SCAN-D4 against ωB97M-V": {"on_each_member's_sign": {"agree": 3, "disagree": 0}, "on_each_pair's_order": {"agree": 2, "disagree": 0, "too_close_to_tell": 1}, "mean_difference": 0.0467, "mean_absolute_difference_as_percent_of_the_mean_size": 22.4, "mean_absolute_difference_in_changes_between_members_as_percent_of_their_mean_size": 42.5}, "B2GP-PLYP-D3(BJ) against ωB97M-V": {"on_each_member's_sign": {"agree": 3, "disagree": 0}, "on_each_pair's_order": {"agree": 2, "disagree": 0, "too_close_to_tell": 1}, "mean_difference": 0.117, "mean_absolute_difference_as_percent_of_the_mean_size": 12.1, "mean_absolute_difference_in_changes_between_members_as_percent_of_their_mean_size": 17.5}, "CCSD(T) against ωB97M-V": {"on_each_member's_sign": {"agree": 3, "disagree": 0}, "on_each_pair's_order": {"agree": 2, "disagree": 0, "too_close_to_tell": 1}, "mean_difference": -0.0233, "mean_absolute_difference_as_percent_of_the_mean_size": 8.4, "mean_absolute_difference_in_changes_between_members_as_percent_of_their_mean_size": 20.8}}}]}